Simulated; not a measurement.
{"material": "amorphous Dy₂Zr₂O₇ on monolayer MoS₂", "family": "amorphous insulators on monolayer channels", "design": {"channel": "MoS2", "host": "Zr", "guest": "Dy", "share": 0.5, "nitrogen": 0}, "what": "one periodic stack of amorphous Dy₂Zr₂O₇ and monolayer MoS₂, with two interfaces", "formula": "Dy20Mo12Zr20H8O74S24", "method": "A stack is periodic, with one perfect trigonal prismatic sheet of 12 formula units between the two faces of a film of the insulator. The film was melted and quenched alone by the learned potential PET-MAD, with every mass set to 25 u, and four hydrogens on each face, which extra anions balance (two H₂O in an oxide). Restraints kept it within 21 Å, the anions apart, and each hydrogen on an anion near its face. That potential, with D3's dispersion, laid the sheet on the film and set the stack's height. Then r²SCAN+rVV10 relaxed its atoms for up to about eight steps at Γ, and r²SCAN at one other k-point lined up the sheet and the film's middle by the potentials at their atoms. The insulator's edges are medians over 6 cells of the glass alone, which PET-MAD quenched and r²SCAN relaxed. They are from PBE0 with 1/ε∞ of exact exchange, in one snapshot of PET-MAD's zero-point and 300 K vibrations. The sheet is cut from the 2H crystal, as r²SCAN+rVV10 relaxes that. Its edges are the free sheet's in HSE06, each moved as spin–orbit coupling moves r²SCAN's. The code is our DFT code, but for the crystal, the spin–orbit shifts and the glass's ε∞, which are VASP's.", "check_against_measurements": {"summary": "This method failed its check, against 20 barriers for holes by photoemission on MoS₂ and WS₂ of one or more layers. A change of insulator was 1.31 eV off (root mean square), where 0.5 was allowed and predicting no change gives 1.28. The values were 1.0 eV off, and the worst, one each of TiO₂ and ZnO, 2.5 eV. Three changes of channel on silica were 0.95 eV off, against 0.57. Six conduction edges by internal photoemission were from 0.4 eV too low to 1.4 eV too high. These figures are from before hydrogen was tethered to the anions in the melt. The channel's gap, which the barrier for electrons subtracts, is unchecked, as are the density, the permittivity and the bonds.", "properties": {}}, "known_limit": "Where our DFT code holds a lanthanide's 4f shell in the core, it uses pslibrary's PAW files with an added f projector. That projector was set by agreement with VASP, so a repeat in VASP isn't wholly independent.", "caveats": ["The barriers rest on the dipoles of the film's faces, which the potential and the assumed amount of hydrogen set, and the standard errors leave that out. The potential feels no long-range field, and nothing keeps a film unpolarised. So a stack's barriers are for the film's middle, between faces whose own can differ by 2 eV. An insulator that is grown on a sheet may meet it quite differently, and its screening of the sheet's gap isn't included.", "A stack has a gap if r²SCAN gives it over 0.3 eV at its one k-point. The others are averaged in, and the mean is unsound if they are the majority.", "The learned potential treated Dy as Y. DFT has Dy with its 4f shell in the core, so the edges leave out any 4f levels.", "By our own rule, a cell is partly crystallised if its cations' strongest Bragg peak is over half a perfect crystal's. Glassy ones have 0.15 to 0.4 of it, and some lie between.", "The hybrid's gaps of these glasses can miss those of real films by about 2 eV either way. Silica's is 9.9 eV against a measured 8.9 (Afanas'ev and Stesmans, 2000).", "The quick quench leaves defects in some films, such as molecules of water, or silicon with under four anions."], "against_photoemission": "This very pair wasn't compared. In the check's ZrO₂ on monolayer MoS₂, the barrier for holes is 1.51 eV below one group's measured value. In the check's ZrO₂ on multilayer MoS₂, the barrier for holes is 0.23 eV above one group's measured value. Those two groups' measurements conflict by about 1.7 eV, once the calculated change with thickness is allowed for. This design may miss by another amount.", "this_stack": {"electron_barrier_ev": 2.712, "hole_barrier_ev": 0.976, "r2scan_gap_at_one_k_point_ev": 1.827}, "mean_of_all_stacks": {"electron_barrier_ev": 2.941, "hole_barrier_ev": 0.747, "percent_with_a_gap": 100.0}, "partly_crystallised": false, "strongest_bragg_peak_of_the_cations": 0.372, "closest_pair_across_without_hydrogen": {"atoms": "S–O", "angstrom": 2.86}, "hydrogens_on_no_anion": 0, "oxygens_with_two_or_more_hydrogens": 1, "quench_ps": 14.4, "structure_from_learned_potential": {"lattice_angstrom": [[11.0, 0.0, 0.0], [-5.5, 9.526, 0.0], [0.0, 0.0, 23.862]], "sites_fractional": [["Mo", 0.1812, 0.6662, 0.0631], ["S", 0.8504, 0.3375, 0.9964], ["S", 0.8493, 0.3338, 0.1272], ["Mo", 0.3485, 0.0017, 0.0616], ["S", 0.0154, 0.6652, 0.998], ["S", 0.0147, 0.6693, 0.1281], ["Mo", 0.1824, 0.1687, 0.0607], ["S", 0.8519, 0.8359, 0.9943], ["S", 0.8499, 0.8378, 0.124], ["Mo", 0.3485, 0.5013, 0.0606], ["S", 0.0175, 0.171, 0.9951], ["S", 0.0149, 0.1675, 0.1257], ["Mo", 0.5168, 0.8378, 0.0602], ["S", 0.1821, 0.5027, 0.9965], ["S", 0.1827, 0.4994, 0.127], ["Mo", 0.5161, 0.3353, 0.0611], ["S", 0.1828, 0.001, 0.9958], ["S", 0.1822, 0.0028, 0.1266], ["Mo", 0.6849, 0.6706, 0.0597], ["S", 0.3501, 0.3356, 0.9954], ["S", 0.3494, 0.3357, 0.126], ["Mo", 0.8503, 0.004, 0.0594], ["S", 0.517, 0.671, 0.9958], ["S", 0.5177, 0.6709, 0.123], ["Mo", 0.6837, 0.1695, 0.061], ["S", 0.3439, 0.8319, 0.9972], ["S", 0.3507, 0.8359, 0.1267], ["Mo", 0.85, 0.501, 0.0629], ["S", 0.5156, 0.1683, 0.9962], ["S", 0.5164, 0.1693, 0.1262], ["Mo", 0.0168, 0.835, 0.061], ["S", 0.6865, 0.5024, 0.9967], ["S", 0.6824, 0.5043, 0.1264], ["Mo", 0.016, 0.3351, 0.0613], ["S", 0.6834, 0.004, 0.9949], ["S", 0.6842, 0.0027, 0.1253], ["O", 0.7502, 0.7604, 0.8351], ["O", 0.7079, 0.418, 0.6412], ["O", 0.9411, 0.4699, 0.3856], ["Zr", 0.1837, 0.6526, 0.5013], ["O", 0.7982, 0.629, 0.5547], ["O", 0.8748, 0.299, 0.6063], ["O", 0.1488, 0.6521, 0.6638], ["Dy", 0.5202, 0.3336, 0.3527], ["O", 0.1435, 0.2238, 0.4779], ["O", 0.791, 0.4156, 0.817], ["O", 0.4375, 0.1635, 0.5712], ["Zr", 0.5776, 0.8577, 0.5282], ["O", 0.9034, 0.2122, 0.8195], ["O", 0.3008, 0.0837, 0.4708], ["O", 0.3062, 0.1266, 0.3441], ["O", 0.2764, 0.4865, 0.6621], ["Dy", 0.3189, 0.8562, 0.615], ["Dy", 0.9591, 0.2899, 0.3519], ["Zr", 0.4435, 0.7853, 0.4052], ["Zr", 0.4168, 0.409, 0.7057], ["O", 0.6337, 0.8258, 0.3667], ["O", 0.3226, 0.8606, 0.3682], ["Zr", 0.2766, 0.4218, 0.443], ["O", 0.8644, 0.6484, 0.77], ["Dy", 0.0814, 0.063, 0.3084], ["O", 0.0391, 0.7333, 0.8773], ["O", 0.2228, 0.9592, 0.6675], ["O", 0.1921, 0.4663, 0.5226], ["O", 0.5433, 0.1051, 0.6814], ["O", 0.8097, 0.7988, 0.4516], ["Zr", 0.7005, 0.6391, 0.6271], ["O", 0.1254, 0.6415, 0.7731], ["Dy", 0.1451, 0.6339, 0.3441], ["Dy", 0.9812, 0.8114, 0.515], ["O", 0.61, 0.2376, 0.4132], ["Zr", 0.2331, 0.9679, 0.4004], ["O", 0.0047, 0.6976, 0.3102], ["O", 0.7192, 0.6283, 0.3299], ["O", 0.3948, 0.4052, 0.5227], ["O", 0.1165, 0.7429, 0.5616], ["Zr", 0.6306, 0.2247, 0.605], ["O", 0.4469, 0.4509, 0.3002], ["O", 0.697, 0.2586, 0.5239], ["Dy", 0.0508, 0.0321, 0.6514], ["O", 0.5843, 0.6884, 0.5676], ["O", 0.898, 0.4166, 0.7165], ["O", 0.6819, 0.7238, 0.2339], ["Dy", 0.5685, 0.7951, 0.8468], ["O", 0.9053, 0.7011, 0.6577], ["Dy", 0.0711, 0.7725, 0.7236], ["O", 0.5168, 0.3071, 0.7415], ["O", 0.2232, 0.2722, 0.8368], ["Dy", 0.9373, 0.5466, 0.6042], ["Zr", 0.2553, 0.1849, 0.5359], ["Zr", 0.9829, 0.4344, 0.8024], ["O", 0.474, 0.9203, 0.8794], ["Dy", 0.8261, 0.6198, 0.8623], ["O", 0.0945, 0.997, 0.5638], ["O", 0.6748, 0.8918, 0.764], ["O", 0.3528, 0.7044, 0.567], ["O", 0.4882, 0.4679, 0.6275], ["Dy", 0.0353, 0.3374, 0.6684], ["O", 0.9642, 0.8859, 0.2495], ["Zr", 0.7374, 0.4494, 0.7354], ["Zr", 0.3693, 0.0924, 0.7236], ["O", 0.4335, 0.8069, 0.684], ["O", 0.3957, 0.6016, 0.2319], ["Dy", 0.6604, 0.9692, 0.6835], ["O", 0.0875, 0.4596, 0.2887], ["O", 0.7534, 0.8348, 0.661], ["O", 0.1772, 0.343, 0.3672], ["Zr", 0.2854, 0.4728, 0.8378], ["Dy", 0.9641, 0.2391, 0.5279], ["O", 0.2356, 0.5959, 0.4261], ["Dy", 0.2387, 0.7828, 0.8486], ["O", 0.1199, 0.3894, 0.7581], ["O", 0.2786, 0.9459, 0.7797], ["Dy", 0.6148, 0.579, 0.4843], ["O", 0.5676, 0.9924, 0.585], ["O", 0.6451, 0.5792, 0.7139], ["O", 0.3679, 0.7076, 0.805], ["O", 0.5864, 0.4561, 0.8731], ["Zr", 0.3571, 0.524, 0.581], ["O", 0.0432, 0.9301, 0.384], ["O", 0.7966, 0.9944, 0.5184], ["Zr", 0.5608, 0.6627, 0.3058], ["Dy", 0.8353, 0.6393, 0.254], ["O", 0.691, 0.3973, 0.2781], ["O", 0.1443, 0.2382, 0.2538], ["Dy", 0.5071, 0.0957, 0.4837], ["O", 0.2472, 0.1983, 0.7104], ["O", 0.4545, 0.5827, 0.8831], ["O", 0.3748, 0.6483, 0.3362], ["O", 0.9339, 0.1252, 0.694], ["O", 0.375, 0.8556, 0.4852], ["O", 0.1278, 0.5046, 0.8645], ["O", 0.1347, 0.2406, 0.5972], ["O", 0.9673, 0.4853, 0.5124], ["O", 0.4573, 0.4401, 0.4166], ["O", 0.3977, 0.5277, 0.7606], ["O", 0.4887, 0.6833, 0.4684], ["Dy", 0.8945, 0.694, 0.3878], ["O", 0.882, 0.2206, 0.4402], ["Zr", 0.7955, 0.9717, 0.4225], ["O", 0.6125, 0.9663, 0.4472], ["Zr", 0.8077, 0.3765, 0.4513], ["O", 0.7492, 0.5197, 0.4416], ["Zr", 0.7828, 0.7849, 0.75], ["Dy", 0.0576, 0.1568, 0.7792], ["O", 0.8991, 0.0682, 0.3509], ["O", 0.0892, 0.7564, 0.4469], ["O", 0.9905, 0.9331, 0.7432], ["Zr", 0.2903, 0.6373, 0.7243], ["Zr", 0.2519, 0.4251, 0.2828], ["H", 0.3684, 0.6692, 0.2219], ["H", 0.9067, 0.9091, 0.2264], ["H", 0.6762, 0.3274, 0.2505], ["H", 0.6243, 0.7056, 0.2009], ["H", 0.811, 0.1587, 0.8351], ["H", 0.5046, 0.9904, 0.9083], ["H", 0.5248, 0.3566, 0.8699], ["H", 0.5261, 0.5033, 0.8803]]}, "structure_after_r2scan": {"lattice_angstrom": [[11.0, 0.0, 0.0], [-5.5, 9.526, 0.0], [0.0, 0.0, 23.862]], "sites_fractional": [["Mo", 0.2495, 0.7819, 0.0602], ["S", 0.9161, 0.4483, 0.9919], ["S", 0.9179, 0.4496, 0.1236], ["Mo", 0.415, 0.1156, 0.062], ["S", 0.087, 0.7861, 0.9945], ["S", 0.0821, 0.7802, 0.1255], ["Mo", 0.2487, 0.2814, 0.0602], ["S", 0.9184, 0.9486, 0.993], ["S", 0.9132, 0.9486, 0.1238], ["Mo", 0.4156, 0.6142, 0.0581], ["S", 0.0845, 0.2817, 0.9928], ["S", 0.0808, 0.2826, 0.124], ["Mo", 0.5831, 0.9496, 0.0592], ["S", 0.2503, 0.6174, 0.9926], ["S", 0.2486, 0.6128, 0.1238], ["Mo", 0.5825, 0.4468, 0.059], ["S", 0.2498, 0.115, 0.9953], ["S", 0.247, 0.1153, 0.127], ["Mo", 0.7499, 0.7823, 0.0578], ["S", 0.4145, 0.4452, 0.9947], ["S", 0.4174, 0.4491, 0.1246], ["Mo", 0.916, 0.1157, 0.0581], ["S", 0.5823, 0.783, 0.9926], ["S", 0.5822, 0.7816, 0.1228], ["Mo", 0.7499, 0.2823, 0.0589], ["S", 0.415, 0.9519, 0.9965], ["S", 0.4167, 0.9475, 0.1263], ["Mo", 0.9193, 0.6162, 0.0575], ["S", 0.5798, 0.278, 0.9949], ["S", 0.5852, 0.2836, 0.1256], ["Mo", 0.0828, 0.9485, 0.0606], ["S", 0.7493, 0.6138, 0.9924], ["S", 0.7531, 0.6149, 0.1226], ["Mo", 0.083, 0.4487, 0.0576], ["S", 0.7483, 0.1151, 0.9929], ["S", 0.7508, 0.1163, 0.1243], ["O", 0.7298, 0.7264, 0.8342], ["O", 0.687, 0.3826, 0.6406], ["O", 0.9221, 0.4366, 0.386], ["Zr", 0.1633, 0.6196, 0.5022], ["O", 0.7801, 0.5955, 0.555], ["O", 0.8554, 0.2667, 0.6069], ["O", 0.1302, 0.6203, 0.6643], ["Dy", 0.4946, 0.2956, 0.3553], ["O", 0.1247, 0.1935, 0.4787], ["O", 0.7686, 0.3822, 0.816], ["O", 0.421, 0.1322, 0.5705], ["Zr", 0.5574, 0.8225, 0.5288], ["O", 0.8796, 0.1752, 0.8179], ["O", 0.2817, 0.0515, 0.4715], ["O", 0.2845, 0.0925, 0.346], ["O", 0.2589, 0.4553, 0.664], ["Dy", 0.2997, 0.8221, 0.6159], ["Dy", 0.9411, 0.2567, 0.3523], ["Zr", 0.4229, 0.7533, 0.4066], ["Zr", 0.3984, 0.3772, 0.7066], ["O", 0.6134, 0.7978, 0.3672], ["O", 0.3014, 0.8265, 0.369], ["Zr", 0.2588, 0.3924, 0.445], ["O", 0.8466, 0.6173, 0.7699], ["Dy", 0.0608, 0.0271, 0.3104], ["O", 0.0135, 0.6831, 0.8821], ["O", 0.2056, 0.9284, 0.6683], ["O", 0.171, 0.4332, 0.5235], ["O", 0.522, 0.0707, 0.6816], ["O", 0.7878, 0.7639, 0.4529], ["Zr", 0.6781, 0.6025, 0.6267], ["O", 0.1021, 0.6072, 0.7739], ["Dy", 0.1253, 0.5999, 0.3454], ["Dy", 0.9625, 0.7813, 0.5165], ["O", 0.5885, 0.2014, 0.414], ["Zr", 0.2115, 0.9327, 0.4024], ["O", 0.9863, 0.6673, 0.3119], ["O", 0.7076, 0.6133, 0.3311], ["O", 0.3758, 0.3734, 0.5229], ["O", 0.0958, 0.7103, 0.5626], ["Zr", 0.6128, 0.1894, 0.6051], ["O", 0.4329, 0.4237, 0.3027], ["O", 0.6807, 0.221, 0.524], ["Dy", 0.0439, 0.0099, 0.6525], ["O", 0.5645, 0.6538, 0.5674], ["O", 0.8805, 0.383, 0.7166], ["O", 0.6549, 0.6768, 0.2315], ["Dy", 0.5473, 0.7595, 0.8451], ["O", 0.8802, 0.6595, 0.6596], ["Dy", 0.051, 0.7392, 0.7227], ["O", 0.4996, 0.2747, 0.7423], ["O", 0.2034, 0.2387, 0.8375], ["Dy", 0.9168, 0.5125, 0.604], ["Zr", 0.2384, 0.1542, 0.5361], ["Zr", 0.961, 0.3988, 0.8031], ["O", 0.4505, 0.8813, 0.8782], ["Dy", 0.8029, 0.5843, 0.8606], ["O", 0.0763, 0.9674, 0.565], ["O", 0.6576, 0.8619, 0.7641], ["O", 0.333, 0.6703, 0.568], ["O", 0.4675, 0.4322, 0.6279], ["Dy", 0.0169, 0.3063, 0.6689], ["O", 0.9465, 0.8526, 0.2494], ["Zr", 0.7201, 0.4177, 0.7335], ["Zr", 0.351, 0.0594, 0.7249], ["O", 0.4135, 0.774, 0.6856], ["O", 0.3771, 0.5728, 0.2331], ["Dy", 0.6394, 0.9342, 0.683], ["O", 0.0718, 0.4279, 0.2889], ["O", 0.7277, 0.7965, 0.6619], ["O", 0.1581, 0.3126, 0.3688], ["Zr", 0.2651, 0.4389, 0.8377], ["Dy", 0.9434, 0.2085, 0.5275], ["O", 0.2143, 0.564, 0.427], ["Dy", 0.2144, 0.7462, 0.8478], ["O", 0.1039, 0.3593, 0.759], ["O", 0.2563, 0.9097, 0.7804], ["Dy", 0.5955, 0.546, 0.4848], ["O", 0.5476, 0.9564, 0.5861], ["O", 0.6244, 0.5441, 0.714], ["O", 0.3429, 0.6693, 0.8059], ["O", 0.5697, 0.4207, 0.8841], ["Zr", 0.3346, 0.4875, 0.5821], ["O", 0.0219, 0.8975, 0.3873], ["O", 0.779, 0.9629, 0.5187], ["Zr", 0.5428, 0.6359, 0.3066], ["Dy", 0.8138, 0.6087, 0.2568], ["O", 0.67, 0.3703, 0.2824], ["O", 0.1297, 0.2054, 0.2561], ["Dy", 0.4872, 0.0614, 0.4846], ["O", 0.2285, 0.165, 0.7123], ["O", 0.4351, 0.5503, 0.8835], ["O", 0.3548, 0.6139, 0.3377], ["O", 0.9192, 0.0951, 0.6943], ["O", 0.3547, 0.8216, 0.486], ["O", 0.1047, 0.4649, 0.8653], ["O", 0.1264, 0.217, 0.5988], ["O", 0.9465, 0.4498, 0.5123], ["O", 0.4375, 0.4056, 0.4179], ["O", 0.3839, 0.4978, 0.7619], ["O", 0.4656, 0.6464, 0.4685], ["Dy", 0.8761, 0.6606, 0.3899], ["O", 0.8614, 0.1861, 0.4399], ["Zr", 0.7768, 0.9393, 0.4237], ["O", 0.5921, 0.9319, 0.449], ["Zr", 0.787, 0.3417, 0.4514], ["O", 0.7262, 0.4827, 0.4411], ["Zr", 0.763, 0.7514, 0.7484], ["Dy", 0.0368, 0.1223, 0.7796], ["O", 0.8822, 0.0357, 0.3517], ["O", 0.0698, 0.7237, 0.4484], ["O", 0.9709, 0.9002, 0.7424], ["Zr", 0.269, 0.6034, 0.7248], ["Zr", 0.2359, 0.3926, 0.2857], ["H", 0.3422, 0.6369, 0.2283], ["H", 0.9059, 0.8862, 0.2216], ["H", 0.6543, 0.2976, 0.2561], ["H", 0.5887, 0.6499, 0.2008], ["H", 0.7789, 0.1158, 0.8184], ["H", 0.4837, 0.9662, 0.8995], ["H", 0.5165, 0.3329, 0.8644], ["H", 0.5095, 0.4689, 0.8856]]}, "definitions": "The barrier for holes is the channel's valence edge less the insulator's, and that for electrons is the insulator's conduction edge less the channel's. By our own rule, the glass's valence edge passes over one filled level for every 20 anions, which in oxides usually puts it 0.2 to 0.7 eV under the highest, and with nitrogen can put it further. Its conduction edge passes over up to as many empty levels that are spread over fewer than ten atoms.", "run_times": ["r²SCAN and HSE06 on the channel in our DFT code, 2 runs (3 to 12 atoms): 8 to 30 s each on 16 vCPUs (AMD EPYC, Intel Xeon).", "melt, quench and vibrations of the glass with PET-MAD, 6 runs (99 atoms): 1,645 to 2,192 s each on 4 vCPUs (AMD EPYC).", "r²SCAN relaxation of the glass in our DFT code, 6 runs (99 atoms): 100 to 491 s each on 16 vCPUs (AMD EPYC, Intel Xeon).", "levels of the glass in our DFT code, once with HSE06 and twice with dielectric-dependent PBE0, 6 runs (99 atoms): 226 to 477 s each on 16 vCPUs (AMD EPYC, Intel Xeon).", "melt and quench of the film with PET-MAD, 16 runs (122 atoms): 630 to 2,782 s each on 4 vCPUs (AMD EPYC, Intel Xeon).", "relaxation of the sheet on the film with PET-MAD and D3, 16 runs (158 atoms): 476 to 1,164 s each on 4 vCPUs (AMD EPYC).", "r²SCAN+rVV10 relaxation of the stack in our DFT code, 16 runs (158 atoms): 69 to 206 s each on 16 vCPUs (AMD EPYC, Intel Xeon)."]}